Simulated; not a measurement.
{"formula": "Y2Co4AlGe3", "space_group": "P-4m2", "property": "electric field gradients and quadrupole couplings", "method": {"name": "r²SCAN", "program": "dft", "known_error": "In our tests on 74 crystals, none a known magnet or with a U, 83 quadrupole couplings lay typically 10% from the measured ones, but small ones can be far off, and in four salts with nearly degenerate d orbitals Fe's Mössbauer splittings were mostly 1.6 to 3 times too large."}, "notes": ["The gradients are for atoms at rest. Vzz is the tensor's principal value of largest size. A coupling is the size of eQVzz/h, for the isotope's tabulated quadrupole moment Q (Stone, IAEA, INDC(NDS)-0833, 2021). A site's number counts its element's sites in the structure's order.", "The gradients are those of the magnetic state, whose order, uneven filling of the orbitals or slight distortion can give a site a gradient or an asymmetry that the structure's symmetry forbids. Where it makes a site's atoms differ, the largest is given. An NQR line leaves out the hyperfine field of that order, which would split it.", "The remaining notes are on the crystal's structure and ground state.", "r²SCAN puts the magnetic metals Cr, Fe and Co too low in energy beside many of their compounds, so one that has been made can seem unstable, most of all where that element is among its competing phases.", "r²SCAN can give a metal moments that are too large, or that the real one lacks, and can choose the wrong order."], "caution": "The crystal's structure or ground state is in some doubt; see the notes after the results.", "structure": {"cell": {"a": 3.969, "c": 10.007}, "sites": [["Y", "2g", 0, 0.5, 0.2516], ["Co", "1a", 0, 0, 0], ["Co", "1b", 0.5, 0.5, 0], ["Co", "2g", 0, 0.5, 0.6342], ["Al", "1c", 0.5, 0.5, 0.5], ["Ge", "1d", 0, 0, 0.5], ["Ge", "2g", 0, 0.5, 0.8687]], "relaxed_in": "r²SCAN", "starting_structure": "a guess, made by putting other elements into a known structure and scaling its cell"}, "values": {"sites": {"Y": {"Vzz_1e21_V_per_m2": 3.13, "asymmetry": 0.73}, "Co1": {"Vzz_1e21_V_per_m2": -2.08, "asymmetry": 0.38, "isotope": "59Co", "quadrupole_coupling_size_MHz": 21.1, "highest_NQR_line_MHz": 4.46}, "Co2": {"Vzz_1e21_V_per_m2": -1.78, "asymmetry": 0.45, "isotope": "59Co", "quadrupole_coupling_size_MHz": 18.1, "highest_NQR_line_MHz": 3.79}, "Co3": {"Vzz_1e21_V_per_m2": 0.71, "asymmetry": 0.48, "isotope": "59Co", "quadrupole_coupling_size_MHz": 7.24, "highest_NQR_line_MHz": 1.51}, "Al": {"Vzz_1e21_V_per_m2": -2.0, "asymmetry": 0.02, "Vzz_axis": "along c", "isotope": "27Al", "quadrupole_coupling_size_MHz": 7.08, "highest_NQR_line_MHz": 2.12}, "Ge1": {"Vzz_1e21_V_per_m2": -3.76, "asymmetry": 0.31, "isotope": "73Ge", "quadrupole_coupling_size_MHz": 17.8, "highest_NQR_line_MHz": 2.95}, "Ge2": {"Vzz_1e21_V_per_m2": -1.56, "asymmetry": 0.12, "isotope": "73Ge", "quadrupole_coupling_size_MHz": 7.37, "highest_NQR_line_MHz": 1.23}}}, "ground_state": {"method": "r²SCAN", "program": "dft", "energy_above_hull_meV_per_atom": 106, "magnetic_order": "antiferromagnetic", "kind_of_order_is_decided_in_this_method": false}, "notes_on_the_results": {"notes": ["By Löwdin's projections, Al's p orbital along the axis of Vzz holds 0.91 electrons, and the two across it 0.70 each on average. These counts move charge from anions to cations, so they compare only between sites with like neighbours, and to about 0.03 electron. In our tests such counts followed large changes of a gradient, but not always those of about 10%.", "At Y, Co1, Co2, Co3, Ge1 and Ge2, a coarser mesh of k-points may change the gradient by up to a quarter, or by 0.04 × 10²¹ V/m² where it is small.", "The remaining notes are on the crystal's structure and ground state.", "The magnetic order is undecided, since the lowest states are too close to rank with confidence.", "In its magnetic order, a distortion strains the crystal by up to 0.5% and shifts atoms by up to 0.01 Å, which is averaged out in the structure that is given."]}, "run_times": {"this_property": ["r²SCAN single point with electric field gradients, 2 runs (20 atoms, spin-polarised): 12 min (280 k-points) and 23 min (576 k-points) on 16 vCPUs (Intel Xeon).", "r²SCAN single point with electric field gradients, with its SCF unconverged (20 atoms, 280 k-points, spin-polarised): 17 min on 16 vCPUs (Intel Xeon).", "r²SCAN single point, with its SCF unconverged (20 atoms, 294 k-points, spin-polarised): 14 min on 16 vCPUs (Intel Xeon).", "r²SCAN single point (20 atoms, 294 k-points, spin-polarised): 17 min on 32 vCPUs (Intel Xeon).", "Together these used 26 vCPU-hours."]}}